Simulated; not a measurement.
{"material": "amorphous Ge₀.₇Hf₀.₃O₁.₇₁N₀.₁₉ on InP", "family": "amorphous insulators on silicon, germanium and other cubic channels", "design": {"channel": "InP", "host": "Ge", "guest": "Hf", "share": 0.3, "nitrogen": 0.1}, "what": "one periodic stack of amorphous Ge₀.₇Hf₀.₃O₁.₇₁N₀.₁₉ and InP(001), with two interfaces", "formula": "Hf16In48Ge37N12O100P40", "method": "A stack is periodic, with two abrupt interfaces on InP(001), and has no native oxide, interlayer, hydrogen or fixed charge. Both of the channel's faces end in In. The insulator has just enough extra anions to take the electrons of the faces' cut bonds. The insulator was melted and quenched between the faces by the learned potential PET-MAD, with every mass set to 25 u, under restraints that keep the channel whole, its back bonds free of anions, the anions apart and the film unpolarised. Then r²SCAN relaxed it for up to about eight steps at one k-point, with the channel's inner planes held, and lined up the two sides by the potentials at their atoms. The insulator's edges are medians over 6 cells of the glass alone, which PET-MAD quenched and r²SCAN relaxed. They are from PBE0 with 1/ε∞ of exact exchange, in one snapshot of PET-MAD's zero-point and 300 K vibrations. The channel's edges are HSE06's at r²SCAN's lattice, with the valence edge raised as spin–orbit coupling raises r²SCAN's. The code is our DFT code, but for the channel's lattice and spin–orbit shift and the glass's ε∞, which are VASP's.", "check_against_measurements": {"summary": "This method failed its check, against internal photoemission from one group on 12 channels and photoemission from seven groups on silicon. Between channels, a change in the insulator's conduction edge over the channel's valence edge was 0.68 eV off (root mean square), where 0.5 was allowed and predicting no change gives 0.70. A change of insulator was 0.69 eV off for electrons, against 0.64, and 0.87 for holes, against 0.92. Without silica, both were about twice as far off as predicting no change. Against internal photoemission, the conduction edges of insulators other than silica lay 0.5 eV too low on silicon, on average, and 0.5 eV too high on germanium. Barriers for holes were 0.7 eV too high on average, and Al₂O₃'s and HfO₂'s on silicon 0.9 to 2.3 eV too high. Nine of the alloy channels weren't compared, SiGe among them. The channel's gap, which the barrier for electrons subtracts, is unchecked, as are the density, the permittivity and the bonds.", "properties": {}}, "caveats": ["The potential feels no long-range field, and it sets where the ions near the interface end up, and so the interface's dipole. Melting eight pairs again in r²SCAN moved their mean barriers by up to 0.7 eV, and the standard errors leave that out.", "A stack has a gap if r²SCAN gives it over 0.3 eV at its one k-point. The others are averaged in, and the mean is unsound if they are the majority.", "By our own rule, a cell is partly crystallised if its cations' strongest Bragg peak is over half a perfect crystal's. Glassy ones have 0.15 to 0.4 of it, and some lie between.", "The hybrid's gaps of these glasses can miss those of real films by about 2 eV either way. Silica's is 9.9 eV against a measured 8.9 (Afanas'ev and Stesmans, 2000)."], "this_stack": {"electron_barrier_ev": 1.315, "hole_barrier_ev": 2.784, "r2scan_gap_at_one_k_point_ev": 1.362}, "mean_of_all_stacks": {"electron_barrier_ev": 1.763, "hole_barrier_ev": 2.338, "percent_with_a_gap": 60.0}, "partly_crystallised": false, "strongest_bragg_peak_of_the_cations": 0.198, "mean_atom_of_the_channel_faces": {"bonds_to_insulator_anions": 2.25, "bonds_to_insulator_cations": 0.188, "bonds_along_the_face": 0.0, "share_with_under_four_bonds": 0.0}, "largest_force_left_ev_angstrom": 0.09, "quench_ps": 14.1, "structure_from_learned_potential": {"lattice_angstrom": [[11.81, 0.0, 0.0], [0.0, 11.81, 0.0], [0.0, 0.0, 34.419]], "sites_fractional": [["In", 0.9869, 0.0148, 0.4337], ["In", 0.2472, 0.2427, 0.4276], ["In", 0.9786, 0.4934, 0.4292], ["In", 0.2642, 0.7657, 0.433], ["In", 0.5134, 0.0119, 0.4238], ["In", 0.7761, 0.2826, 0.4323], ["In", 0.5134, 0.5191, 0.4297], ["In", 0.7672, 0.7535, 0.4293], ["P", 0.1257, 0.3804, 0.3886], ["P", 0.3789, 0.1299, 0.384], ["P", 0.1252, 0.8825, 0.3912], ["P", 0.3764, 0.6328, 0.3881], ["P", 0.6282, 0.382, 0.3875], ["P", 0.878, 0.1397, 0.3869], ["P", 0.635, 0.876, 0.3868], ["P", 0.8814, 0.6283, 0.3836], ["In", 0.0054, 0.2555, 0.3433], ["In", 0.2502, 0.9981, 0.3445], ["In", 0.0086, 0.7569, 0.3445], ["In", 0.2516, 0.5035, 0.3447], ["In", 0.5071, 0.2576, 0.3436], ["In", 0.7563, 0.0074, 0.3442], ["In", 0.5036, 0.7542, 0.3438], ["In", 0.7511, 0.5029, 0.3435], ["P", 0.125, 0.125, 0.3002], ["P", 0.375, 0.375, 0.3002], ["P", 0.125, 0.625, 0.3002], ["P", 0.375, 0.875, 0.3002], ["P", 0.625, 0.125, 0.3002], ["P", 0.875, 0.375, 0.3002], ["P", 0.625, 0.625, 0.3002], ["P", 0.875, 0.875, 0.3002], ["In", 0.0, 0.0, 0.2573], ["In", 0.25, 0.25, 0.2573], ["In", 0.0, 0.5, 0.2573], ["In", 0.25, 0.75, 0.2573], ["In", 0.5, 0.0, 0.2573], ["In", 0.75, 0.25, 0.2573], ["In", 0.5, 0.5, 0.2573], ["In", 0.75, 0.75, 0.2573], ["P", 0.125, 0.375, 0.2144], ["P", 0.375, 0.125, 0.2144], ["P", 0.125, 0.875, 0.2144], ["P", 0.375, 0.625, 0.2144], ["P", 0.625, 0.375, 0.2144], ["P", 0.875, 0.125, 0.2144], ["P", 0.625, 0.875, 0.2144], ["P", 0.875, 0.625, 0.2144], ["In", 0.0, 0.25, 0.1716], ["In", 0.25, 0.0, 0.1716], ["In", 0.0, 0.75, 0.1716], ["In", 0.25, 0.5, 0.1716], ["In", 0.5, 0.25, 0.1716], ["In", 0.75, 0.0, 0.1716], ["In", 0.5, 0.75, 0.1716], ["In", 0.75, 0.5, 0.1716], ["P", 0.125, 0.125, 0.1287], ["P", 0.375, 0.375, 0.1287], ["P", 0.125, 0.625, 0.1287], ["P", 0.375, 0.875, 0.1287], ["P", 0.625, 0.125, 0.1287], ["P", 0.875, 0.375, 0.1287], ["P", 0.625, 0.625, 0.1287], ["P", 0.875, 0.875, 0.1287], ["In", 0.002, 0.9973, 0.0876], ["In", 0.2552, 0.246, 0.0864], ["In", 0.008, 0.4976, 0.0846], ["In", 0.2524, 0.7462, 0.0834], ["In", 0.5085, 0.9899, 0.0852], ["In", 0.761, 0.2415, 0.0877], ["In", 0.4953, 0.5054, 0.0855], ["In", 0.7468, 0.7554, 0.0833], ["P", 0.1402, 0.3746, 0.0424], ["P", 0.3854, 0.1197, 0.046], ["P", 0.1255, 0.8804, 0.0442], ["P", 0.3779, 0.6257, 0.0372], ["P", 0.6275, 0.3661, 0.0506], ["P", 0.8882, 0.124, 0.0439], ["P", 0.6196, 0.8709, 0.0352], ["P", 0.8891, 0.6358, 0.043], ["In", 0.0376, 0.2268, 0.0015], ["In", 0.2557, 0.0047, 0.0033], ["In", 0.9959, 0.7761, 0.9968], ["In", 0.2941, 0.4584, 0.9981], ["In", 0.5141, 0.2414, 0.0048], ["In", 0.7508, 0.0176, 0.0016], ["In", 0.4866, 0.7449, 0.9828], ["In", 0.7405, 0.5073, 0.0166], ["O", 0.9381, 0.1076, 0.4911], ["O", 0.5892, 0.6911, 0.5312], ["O", 0.0804, 0.3082, 0.5211], ["O", 0.7287, 0.9161, 0.8952], ["O", 0.863, 0.8782, 0.9736], ["Ge", 0.2163, 0.9453, 0.7854], ["O", 0.9834, 0.1039, 0.8668], ["O", 0.1494, 0.2011, 0.6883], ["O", 0.885, 0.7606, 0.8082], ["O", 0.1951, 0.5533, 0.8751], ["O", 0.9374, 0.598, 0.7433], ["O", 0.2438, 0.0174, 0.8286], ["O", 0.9154, 0.1232, 0.5673], ["Hf", 0.682, 0.5814, 0.5051], ["Ge", 0.0976, 0.8615, 0.5618], ["O", 0.2606, 0.8056, 0.7801], ["O", 0.1762, 0.4035, 0.6217], ["O", 0.5205, 0.2593, 0.517], ["O", 0.8577, 0.4926, 0.8351], ["Hf", 0.3849, 0.6932, 0.7827], ["O", 0.1507, 0.0281, 0.7489], ["Ge", 0.3833, 0.9557, 0.4992], ["O", 0.3466, 0.2393, 0.9103], ["O", 0.6435, 0.3807, 0.838], ["Ge", 0.9695, 0.3867, 0.8234], ["Ge", 0.7761, 0.4625, 0.573], ["O", 0.5795, 0.2806, 0.9149], ["N", 0.9261, 0.3817, 0.6943], ["O", 0.382, 0.6158, 0.5749], ["Hf", 0.1039, 0.9769, 0.8702], ["Hf", 0.6408, 0.1255, 0.9177], ["Hf", 0.648, 0.1313, 0.7257], ["O", 0.588, 0.0593, 0.7793], ["Ge", 0.9744, 0.5339, 0.6992], ["O", 0.3597, 0.3341, 0.46], ["O", 0.6748, 0.7003, 0.6703], ["Hf", 0.3808, 0.0716, 0.8689], ["O", 0.8812, 0.2624, 0.8176], ["O", 0.6515, 0.6179, 0.4468], ["O", 0.9791, 0.9014, 0.9018], ["N", 0.8852, 0.883, 0.4539], ["Hf", 0.9575, 0.438, 0.5167], ["O", 0.5404, 0.929, 0.7044], ["Hf", 0.7847, 0.3371, 0.6533], ["O", 0.3359, 0.3802, 0.542], ["Ge", 0.3169, 0.9468, 0.6298], ["Hf", 0.5956, 0.7676, 0.7145], ["N", 0.4377, 0.4769, 0.892], ["Ge", 0.6843, 0.7764, 0.8883], ["O", 0.9232, 0.212, 0.6458], ["O", 0.0014, 0.853, 0.6005], ["O", 0.6484, 0.1645, 0.4496], ["Ge", 0.1186, 0.445, 0.901], ["O", 0.7113, 0.1191, 0.5287], ["Ge", 0.8563, 0.9338, 0.9255], ["N", 0.2936, 0.0659, 0.5184], ["O", 0.8007, 0.7039, 0.4887], ["O", 0.3651, 0.81, 0.6248], ["O", 0.3465, 0.687, 0.9306], ["O", 0.6694, 0.5246, 0.8934], ["O", 0.4464, 0.6893, 0.7161], ["O", 0.2129, 0.0919, 0.8938], ["O", 0.0787, 0.9795, 0.5328], ["Ge", 0.2412, 0.7946, 0.9388], ["O", 0.5443, 0.4805, 0.7146], ["O", 0.548, 0.5538, 0.7925], ["O", 0.0781, 0.3779, 0.8548], ["O", 0.712, 0.7103, 0.7507], ["O", 0.3352, 0.8693, 0.9714], ["Hf", 0.5368, 0.571, 0.8505], ["Ge", 0.3155, 0.5602, 0.905], ["Hf", 0.1885, 0.3703, 0.5643], ["O", 0.5783, 0.7213, 0.9218], ["N", 0.4317, 0.369, 0.9746], ["Ge", 0.9126, 0.0216, 0.7146], ["Ge", 0.8462, 0.0558, 0.5269], ["N", 0.4904, 0.5134, 0.4917], ["O", 0.6269, 0.6156, 0.9836], ["O", 0.1252, 0.7323, 0.9607], ["O", 0.4593, 0.946, 0.8386], ["Ge", 0.7808, 0.6395, 0.6413], ["O", 0.3721, 0.996, 0.76], ["Ge", 0.2094, 0.509, 0.6544], ["Ge", 0.6003, 0.1519, 0.4971], ["O", 0.1356, 0.1294, 0.4559], ["O", 0.9832, 0.3941, 0.7736], ["O", 0.6242, 0.1287, 0.9771], ["Hf", 0.1065, 0.1353, 0.5124], ["Ge", 0.8946, 0.4074, 0.9395], ["Ge", 0.8565, 0.8676, 0.5911], ["O", 0.8308, 0.3394, 0.8984], ["O", 0.0251, 0.0065, 0.6807], ["O", 0.4885, 0.1443, 0.7061], ["O", 0.8421, 0.5594, 0.5393], ["O", 0.9134, 0.6269, 0.6656], ["O", 0.735, 0.1991, 0.7716], ["Ge", 0.6934, 0.6103, 0.9374], ["O", 0.9946, 0.5024, 0.922], ["Ge", 0.7541, 0.4262, 0.8671], ["Hf", 0.8443, 0.3148, 0.7514], ["O", 0.1204, 0.5187, 0.6953], ["Ge", 0.2845, 0.0787, 0.5695], ["O", 0.3662, 0.9075, 0.4506], ["O", 0.7189, 0.2795, 0.7031], ["Ge", 0.4484, 0.3506, 0.923], ["Hf", 0.6051, 0.2183, 0.8155], ["Ge", 0.8908, 0.8161, 0.5], ["Ge", 0.0103, 0.2512, 0.6865], ["Ge", 0.431, 0.3742, 0.5023], ["O", 0.3451, 0.4819, 0.6733], ["Ge", 0.1593, 0.0511, 0.6986], ["O", 0.3918, 0.0575, 0.6053], ["O", 0.7926, 0.7057, 0.9163], ["O", 0.5005, 0.0454, 0.9087], ["O", 0.4015, 0.6597, 0.8387], ["N", 0.7563, 0.4918, 0.6257], ["Ge", 0.1315, 0.6471, 0.5176], ["Hf", 0.8197, 0.628, 0.7804], ["Ge", 0.8414, 0.1241, 0.6105], ["O", 0.729, 0.2171, 0.6182], ["Hf", 0.4284, 0.6663, 0.523], ["O", 0.9423, 0.1722, 0.7268], ["Ge", 0.4195, 0.0155, 0.7099], ["O", 0.5433, 0.3115, 0.7714], ["O", 0.8104, 0.9825, 0.6217], ["N", 0.8729, 0.394, 0.4669], ["O", 0.4607, 0.1853, 0.8391], ["O", 0.2092, 0.6457, 0.6363], ["Ge", 0.2095, 0.1989, 0.9296], ["O", 0.0221, 0.7636, 0.5214], ["O", 0.2568, 0.672, 0.487], ["O", 0.7865, 0.4994, 0.9572], ["O", 0.907, 0.3232, 0.9792], ["N", 0.2911, 0.9886, 0.6807], ["O", 0.7694, 0.0299, 0.7048], ["O", 0.2131, 0.8681, 0.8965], ["O", 0.7932, 0.739, 0.6035], ["O", 0.1882, 0.1917, 0.5707], ["O", 0.1139, 0.5197, 0.5476], ["O", 0.1101, 0.3075, 0.9242], ["N", 0.1664, 0.1326, 0.974], ["Ge", 0.4079, 0.5426, 0.7132], ["O", 0.7445, 0.4563, 0.7623], ["O", 0.515, 0.8125, 0.7737], ["O", 0.518, 0.0257, 0.487], ["Ge", 0.2862, 0.7049, 0.5981], ["O", 0.8444, 0.0083, 0.8099], ["O", 0.4096, 0.8361, 0.526], ["Ge", 0.5926, 0.4455, 0.7608], ["O", 0.3339, 0.5495, 0.757], ["O", 0.07, 0.9139, 0.8133], ["Ge", 0.4914, 0.9506, 0.7905], ["O", 0.0417, 0.5657, 0.4826], ["O", 0.8035, 0.0675, 0.94], ["N", 0.1951, 0.7462, 0.559], ["O", 0.2019, 0.9657, 0.5965], ["O", 0.8881, 0.3648, 0.5672], ["Ge", 0.8616, 0.1262, 0.841], ["O", 0.7204, 0.1479, 0.8589], ["O", 0.2336, 0.4823, 0.9408], ["O", 0.9349, 0.9065, 0.7448], ["N", 0.8337, 0.9052, 0.5399], ["O", 0.6563, 0.4497, 0.5446], ["Ge", 0.9304, 0.8943, 0.7955], ["O", 0.649, 0.707, 0.8458]]}, "structure_after_r2scan": {"lattice_angstrom": [[11.81, 0.0, 0.0], [0.0, 11.81, 0.0], [0.0, 0.0, 34.419]], "sites_fractional": [["In", 0.9727, 0.0071, 0.4334], ["In", 0.2331, 0.2348, 0.4274], ["In", 0.9666, 0.4889, 0.4276], ["In", 0.2508, 0.7609, 0.4324], ["In", 0.5018, 0.0082, 0.4235], ["In", 0.7628, 0.2742, 0.4313], ["In", 0.4975, 0.5119, 0.4286], ["In", 0.7523, 0.7456, 0.4281], ["P", 0.1178, 0.3776, 0.3884], ["P", 0.3692, 0.1268, 0.3839], ["P", 0.1153, 0.8795, 0.3908], ["P", 0.3663, 0.6313, 0.3873], ["P", 0.6186, 0.3779, 0.3871], ["P", 0.8699, 0.1355, 0.3864], ["P", 0.625, 0.8741, 0.3865], ["P", 0.8724, 0.6261, 0.3826], ["In", 0.0005, 0.251, 0.3434], ["In", 0.2446, 0.9927, 0.3445], ["In", 0.0035, 0.7525, 0.3441], ["In", 0.2466, 0.4986, 0.3445], ["In", 0.5011, 0.2518, 0.3435], ["In", 0.7508, 0.0026, 0.3442], ["In", 0.4979, 0.7497, 0.3437], ["In", 0.745, 0.4973, 0.3433], ["P", 0.125, 0.125, 0.3002], ["P", 0.375, 0.375, 0.3002], ["P", 0.125, 0.625, 0.3002], ["P", 0.375, 0.875, 0.3002], ["P", 0.625, 0.125, 0.3002], ["P", 0.875, 0.375, 0.3002], ["P", 0.625, 0.625, 0.3002], ["P", 0.875, 0.875, 0.3002], ["In", 0.0, 0.0, 0.2573], ["In", 0.25, 0.25, 0.2573], ["In", 0.0, 0.5, 0.2573], ["In", 0.25, 0.75, 0.2573], ["In", 0.5, 0.0, 0.2573], ["In", 0.75, 0.25, 0.2573], ["In", 0.5, 0.5, 0.2573], ["In", 0.75, 0.75, 0.2573], ["P", 0.125, 0.375, 0.2144], ["P", 0.375, 0.125, 0.2144], ["P", 0.125, 0.875, 0.2144], ["P", 0.375, 0.625, 0.2144], ["P", 0.625, 0.375, 0.2144], ["P", 0.875, 0.125, 0.2144], ["P", 0.625, 0.875, 0.2144], ["P", 0.875, 0.625, 0.2144], ["In", 0.0, 0.25, 0.1716], ["In", 0.25, 0.0, 0.1716], ["In", 0.0, 0.75, 0.1716], ["In", 0.25, 0.5, 0.1716], ["In", 0.5, 0.25, 0.1716], ["In", 0.75, 0.0, 0.1716], ["In", 0.5, 0.75, 0.1716], ["In", 0.75, 0.5, 0.1716], ["P", 0.125, 0.125, 0.1287], ["P", 0.375, 0.375, 0.1287], ["P", 0.125, 0.625, 0.1287], ["P", 0.375, 0.875, 0.1287], ["P", 0.625, 0.125, 0.1287], ["P", 0.875, 0.375, 0.1287], ["P", 0.625, 0.625, 0.1287], ["P", 0.875, 0.875, 0.1287], ["In", 0.0004, 0.9979, 0.0869], ["In", 0.2523, 0.2475, 0.086], ["In", 0.0037, 0.4985, 0.0842], ["In", 0.2486, 0.7481, 0.0846], ["In", 0.5051, 0.9944, 0.0859], ["In", 0.7601, 0.2429, 0.0863], ["In", 0.4948, 0.5037, 0.0867], ["In", 0.7497, 0.7536, 0.0842], ["P", 0.1315, 0.3703, 0.0411], ["P", 0.3827, 0.1217, 0.0447], ["P", 0.1218, 0.877, 0.0429], ["P", 0.3673, 0.6175, 0.0394], ["P", 0.6264, 0.3717, 0.049], ["P", 0.8816, 0.1176, 0.0414], ["P", 0.6207, 0.8735, 0.037], ["P", 0.8856, 0.6356, 0.0401], ["In", 0.0297, 0.223, 0.9992], ["In", 0.252, 0.0036, 0.0032], ["In", 0.9956, 0.7731, 0.9935], ["In", 0.2847, 0.4535, 0.9973], ["In", 0.5123, 0.2459, 0.0041], ["In", 0.7478, 0.0096, 0.997], ["In", 0.4795, 0.7519, 0.9967], ["In", 0.7239, 0.5235, 0.0133], ["O", 0.9151, 0.1039, 0.492], ["O", 0.5674, 0.6839, 0.5308], ["O", 0.0608, 0.3023, 0.5193], ["O", 0.7482, 0.875, 0.8798], ["O", 0.8513, 0.8557, 0.9693], ["Ge", 0.1895, 0.9273, 0.7841], ["O", 0.9587, 0.0851, 0.8673], ["O", 0.117, 0.1887, 0.6889], ["O", 0.8585, 0.751, 0.8075], ["O", 0.1713, 0.5444, 0.875], ["O", 0.9028, 0.5795, 0.7451], ["O", 0.2248, 0.9956, 0.8273], ["O", 0.8905, 0.1131, 0.5696], ["Hf", 0.6616, 0.5767, 0.5045], ["Ge", 0.0727, 0.8542, 0.561], ["O", 0.2298, 0.7865, 0.7778], ["O", 0.1452, 0.3922, 0.62], ["O", 0.4986, 0.2529, 0.516], ["O", 0.8365, 0.4695, 0.8356], ["Hf", 0.3527, 0.6734, 0.7815], ["O", 0.1215, 0.012, 0.7487], ["Ge", 0.3655, 0.9497, 0.4979], ["O", 0.334, 0.2293, 0.9125], ["O", 0.6277, 0.3464, 0.8344], ["Ge", 0.9511, 0.3713, 0.8238], ["Ge", 0.7557, 0.4487, 0.5708], ["O", 0.5597, 0.2712, 0.9117], ["N", 0.8952, 0.3704, 0.6952], ["O", 0.3585, 0.6066, 0.5745], ["Hf", 0.0885, 0.9721, 0.8692], ["Hf", 0.6195, 0.1166, 0.9174], ["Hf", 0.6153, 0.132, 0.7268], ["O", 0.5609, 0.0375, 0.778], ["Ge", 0.9417, 0.5235, 0.7005], ["O", 0.3472, 0.3313, 0.4574], ["O", 0.6369, 0.6761, 0.6672], ["Hf", 0.3587, 0.0407, 0.8707], ["O", 0.8621, 0.246, 0.8184], ["O", 0.6363, 0.6098, 0.4456], ["O", 0.9799, 0.8843, 0.9024], ["N", 0.8701, 0.8759, 0.4527], ["Hf", 0.9385, 0.4323, 0.5148], ["O", 0.4892, 0.894, 0.6975], ["Hf", 0.7543, 0.3273, 0.6541], ["O", 0.3135, 0.3736, 0.5399], ["Ge", 0.2857, 0.936, 0.6292], ["Hf", 0.5585, 0.7445, 0.7114], ["N", 0.4125, 0.4686, 0.8903], ["Ge", 0.7071, 0.7355, 0.8719], ["O", 0.893, 0.2024, 0.6467], ["O", 0.9755, 0.8434, 0.5995], ["O", 0.6312, 0.1588, 0.4492], ["Ge", 0.0959, 0.4372, 0.9017], ["O", 0.6902, 0.1145, 0.5291], ["Ge", 0.8447, 0.9029, 0.9202], ["N", 0.2732, 0.057, 0.5171], ["O", 0.7794, 0.7001, 0.4881], ["O", 0.3344, 0.7993, 0.6243], ["O", 0.338, 0.6849, 0.9243], ["O", 0.6454, 0.4932, 0.8905], ["O", 0.4159, 0.6581, 0.7179], ["O", 0.1882, 0.1028, 0.8866], ["O", 0.0555, 0.9719, 0.5313], ["Ge", 0.2475, 0.7983, 0.9376], ["O", 0.5032, 0.4474, 0.7173], ["O", 0.5083, 0.5241, 0.7947], ["O", 0.0587, 0.365, 0.8558], ["O", 0.6814, 0.6983, 0.7469], ["O", 0.3393, 0.8616, 0.9737], ["Hf", 0.5115, 0.5682, 0.8525], ["Ge", 0.2927, 0.5553, 0.9046], ["Hf", 0.1668, 0.362, 0.5627], ["O", 0.5771, 0.6905, 0.8966], ["N", 0.426, 0.3716, 0.9734], ["Ge", 0.8771, 0.0124, 0.7154], ["Ge", 0.8247, 0.0501, 0.528], ["N", 0.4702, 0.5096, 0.4905], ["O", 0.6116, 0.6315, 0.9749], ["O", 0.1251, 0.7394, 0.9561], ["O", 0.4379, 0.9212, 0.8382], ["Ge", 0.7513, 0.6254, 0.64], ["O", 0.3431, 0.9762, 0.7594], ["Ge", 0.1763, 0.4964, 0.6535], ["Ge", 0.5813, 0.1469, 0.4967], ["O", 0.1161, 0.1242, 0.4552], ["O", 0.9619, 0.3765, 0.7739], ["O", 0.6202, 0.129, 0.976], ["Hf", 0.0846, 0.1287, 0.5116], ["Ge", 0.8684, 0.3924, 0.9386], ["Ge", 0.8301, 0.8572, 0.5907], ["O", 0.8086, 0.3167, 0.8984], ["O", 0.9892, 0.9972, 0.6808], ["O", 0.4592, 0.1193, 0.7053], ["O", 0.8203, 0.5505, 0.538], ["O", 0.879, 0.6167, 0.6671], ["O", 0.7133, 0.1818, 0.7729], ["Ge", 0.6735, 0.595, 0.9295], ["O", 0.9686, 0.4891, 0.9215], ["Ge", 0.7317, 0.3975, 0.8648], ["Hf", 0.817, 0.3038, 0.7541], ["O", 0.0873, 0.5092, 0.6939], ["Ge", 0.2615, 0.0683, 0.5683], ["O", 0.3509, 0.9048, 0.4487], ["O", 0.6875, 0.2748, 0.7042], ["Ge", 0.432, 0.3444, 0.922], ["Hf", 0.5793, 0.1887, 0.8163], ["Ge", 0.8702, 0.8116, 0.4994], ["Ge", 0.979, 0.2407, 0.6878], ["Ge", 0.412, 0.3697, 0.5012], ["O", 0.3098, 0.4638, 0.6733], ["Ge", 0.1247, 0.0382, 0.6986], ["O", 0.3647, 0.0446, 0.6052], ["O", 0.7903, 0.6705, 0.9089], ["O", 0.4848, 0.0285, 0.9097], ["O", 0.38, 0.6571, 0.8378], ["N", 0.7351, 0.4778, 0.6233], ["Ge", 0.111, 0.6419, 0.5165], ["Hf", 0.7793, 0.6196, 0.7811], ["Ge", 0.8129, 0.1121, 0.6121], ["O", 0.7009, 0.2065, 0.6192], ["Hf", 0.407, 0.6585, 0.5229], ["O", 0.9107, 0.1615, 0.7277], ["Ge", 0.3858, 0.9936, 0.7088], ["O", 0.5211, 0.2771, 0.7692], ["O", 0.7815, 0.9699, 0.6218], ["N", 0.8598, 0.3882, 0.4644], ["O", 0.4346, 0.1556, 0.8397], ["O", 0.1802, 0.632, 0.6345], ["Ge", 0.195, 0.1919, 0.9279], ["O", 0.9998, 0.7572, 0.5209], ["O", 0.2373, 0.6651, 0.486], ["O", 0.7577, 0.4846, 0.955], ["O", 0.889, 0.3084, 0.9779], ["N", 0.2557, 0.9777, 0.6796], ["O", 0.7341, 0.0262, 0.7052], ["O", 0.229, 0.8944, 0.8993], ["O", 0.7662, 0.729, 0.6033], ["O", 0.1673, 0.1833, 0.5685], ["O", 0.0957, 0.5128, 0.5459], ["O", 0.0964, 0.3027, 0.9266], ["N", 0.1543, 0.1201, 0.9713], ["Ge", 0.3698, 0.5134, 0.7155], ["O", 0.7106, 0.4424, 0.7631], ["O", 0.4839, 0.7927, 0.7715], ["O", 0.5009, 0.0199, 0.4868], ["Ge", 0.2595, 0.6933, 0.5973], ["O", 0.8252, 0.0006, 0.8066], ["O", 0.389, 0.8276, 0.5237], ["Ge", 0.5599, 0.4191, 0.7633], ["O", 0.2926, 0.5285, 0.7583], ["O", 0.0465, 0.9011, 0.8129], ["Ge", 0.4633, 0.93, 0.7896], ["O", 0.022, 0.5628, 0.4812], ["O", 0.774, 0.0305, 0.9337], ["N", 0.1723, 0.7395, 0.5578], ["O", 0.1736, 0.9578, 0.5948], ["O", 0.8678, 0.353, 0.5635], ["Ge", 0.8392, 0.1104, 0.8406], ["O", 0.698, 0.1249, 0.8589], ["O", 0.2133, 0.4831, 0.9418], ["O", 0.9034, 0.8937, 0.7437], ["N", 0.8112, 0.8988, 0.5394], ["O", 0.636, 0.4396, 0.542], ["Ge", 0.9073, 0.8824, 0.7944], ["O", 0.6701, 0.6541, 0.831]]}, "definitions": "The barrier for holes is the channel's valence edge less the insulator's, and that for electrons is the insulator's conduction edge less the channel's. By our own rule, the glass's valence edge passes over one filled level for every 20 anions, which in oxides usually puts it 0.2 to 0.7 eV under the highest, and with nitrogen can put it further. Its conduction edge passes over up to as many empty levels that are spread over fewer than ten atoms.", "run_times": ["r²SCAN and HSE06 on the channel's crystal in our DFT code (8 atoms): 28 s on 16 vCPUs (AMD EPYC).", "melt, quench and vibrations of the glass with PET-MAD, 6 runs (116 atoms): 2,108 to 3,482 s each on 4 vCPUs (AMD EPYC).", "r²SCAN relaxation of the glass in our DFT code, 6 runs (116 atoms): 373 to 1,327 s each on 16 vCPUs (AMD EPYC, Intel Xeon).", "levels of the glass in our DFT code, once with HSE06 and twice with dielectric-dependent PBE0, 6 runs (116 atoms): 605 to 1,160 s each on 16 vCPUs (AMD EPYC, Intel Xeon).", "melt and quench of the insulator on the channel with PET-MAD, 10 runs (253 atoms): 965 to 2,109 s each on 16 vCPUs (AMD EPYC).", "r²SCAN relaxation of the stack in our DFT code, 10 runs (253 atoms): 334 to 861 s each on 16 vCPUs (AMD EPYC, Intel Xeon)."]}